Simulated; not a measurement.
{"formula": "TiAu", "space_group": "Pmma", "property": "surface energy and work function", "of": {"face": "(0 0 1)", "termination": "Au, with Ti at 0.71 Å beneath it as cut"}, "method": {"name": "r²SCAN on a slab", "program": "dft", "known_error": "In our r²SCAN tests on four faces of Fe and Ni, work functions were 0.25 to 1.0 eV too low, and Fe's mean surface energy matched measurement; other magnets' are untested."}, "notes": ["The slab was started in the crystal's magnetic order, and no other was tried at the face.", "The surface stress is rough: in our test on one face of a metal, it went from 0.8 to 1.9 N/m with the mesh and the thickness.", "The moments are sizes, for each element's outermost atoms, however deep those lie. Each is within a sphere whose radius is about 0.4 of its atom's shortest bond, so a change in that bond at the face changes the value by that alone.", "The cut breaks 29.2 Ti–Au (2.86 Å) and 14.6 Au–Au (2.88 Å) bonds per nm², for the two new faces together.", "The slab is bare and stoichiometric. A learned potential (PET-OMat) chose its cut and starting positions, from which r²SCAN relaxed it. A reconstruction may have been missed, and no other thickness was tried.", "The values leave out spin–orbit coupling.", "The remaining notes are on the crystal's structure and ground state.", "r²SCAN can give a metal moments that are too large, or that the real one lacks, and can choose the wrong order."], "structure": {"cell": {"a": 4.604, "b": 2.975, "c": 4.924}, "sites": [["Ti", "2e", 0.25, 0, 0.1806], ["Au", "2f", 0.25, 0.5, 0.6762]], "relaxed_in": "r²SCAN", "starting_structure": "a calculated one from the Materials Project", "slab": {"atoms": 16, "thickness_A": 19.7, "surface_cell": {"a": 2.98, "b": 4.6, "gamma": 90.0}}}, "values": {"surface_energy_J_per_m2": 1.58, "work_function_eV": 4.38, "tensile_surface_stress_averaged_over_directions_N_per_m": 0.0, "outer_atoms_move_out_from_slab_middle_A": {"Au": -0.11}, "moment_within_spheres_of_topmost_atoms_μB": {"Ti": 1.43}, "their_moment_within_spheres_in_the_crystal_μB": {"Ti": 0.97}}, "ground_state": {"method": "r²SCAN", "program": "dft", "energy_above_hull_meV_per_atom": 0, "magnetic_order": "antiferromagnetic"}, "run_times": {"this_property": ["The learned potential PET-OMat, first guess at the structure, which DFT may not use (8 atoms): 8 s on 4 vCPUs (Intel Xeon).", "The learned potential PET-OMat, screening and relaxations of candidate slabs, 3 runs (at most 96 atoms): from 21 s (1 face) to 1.9 min (12 faces) on 16 vCPUs, summing to 2.9 min.", "r²SCAN relaxation in a fixed cell, 4 runs (spin-polarised, cell with vacuum): from 2.2 min (24 atoms, 52 k-points, 4 steps) to 8.7 min (32 atoms, 39 k-points, 5 steps) on 16 vCPUs (AMD EPYC), summing to 20 min.", "r²SCAN single point, 7 runs (spin-polarised): from 19 s (8 atoms, 1,596 k-points) to 7.5 min (32 atoms, 95 k-points, cell with vacuum) on 16 vCPUs, summing to 19 min.", "Together these used 11 vCPU-hours.", "These runs were for 4 cuts of its faces together."]}}